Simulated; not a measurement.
{"formula": "MnCrTeO6", "space_group": "C2/c", "property": "magnetic ordering temperature, exchange couplings and magnons", "method": {"name": "r²SCAN+U (U = 1.7 eV on Mn and 1 eV on Cr) fit to collinear orders' energies, with a classical Monte Carlo", "program": "The DFT code and UppASD 6.0.2", "known_error": "On oxides and fluorides with a U it was mostly too low, and came within a quarter of the measured ordering temperature for 7 of 9 in our first test but only 1 of 11 in a second, where it gave 0.1 to 2 times the measured one, and it was far too high for a ferromagnetic iodide."}, "notes": ["These values belong to the calculated collinear order, which may well not be the real one, and another order would have others.", "The couplings are from the energies of collinear orders, with the relaxed crystal held. 24 runs were made, in cells of up to 72 atoms. The k-meshes have 36 to 54 points.", "The Curie–Weiss temperature is much rougher than an ordering temperature, and can have the wrong sign where couplings compete.", "A coupling's neighbours are the number of such pairs that an atom of its first site has, on average.", "With a U the couplings and magnons may still be too strong. Classical spins order too low, which can hide that in the temperature.", "The values leave out spin–orbit coupling.", "The remaining notes are on the crystal's structure and ground state.", "In our tests on oxides, the gap in r²SCAN with a U missed measured ones by 0.5 eV on average, and was about as often too wide as too narrow.", "r²SCAN+U can choose the wrong magnetic order, or give one to a crystal that really has none.", "With a U, an order of the d orbitals can distort a crystal far more than it really does."], "caution": "Some of these results are doubtful; see the notes after them.", "values": {"curie_temperature_K": null, "mean_field_temperature_K": 160, "curie_weiss_temperature_K": 160, "model_keeps_the_order": null, "magnon_bandwidth_meV": null, "mean_spins_with_what_they_induce_μB": {"Mn": 4.0, "Cr": 3.0}, "chief_couplings": [{"pair": "Mn–Cr", "distance_Å": 3.53, "neighbours": 2, "J_meV": 14.5}, {"pair": "Mn–Cr", "distance_Å": 3.65, "neighbours": 2, "J_meV": 7.2}, {"pair": "Mn–Cr", "distance_Å": 3.76, "neighbours": 2, "J_meV": -2.6}, {"pair": "Mn–Cr", "distance_Å": 6.16, "neighbours": 2, "J_meV": 0.49}, {"pair": "Mn–Mn", "distance_Å": 4.42, "neighbours": 2, "J_meV": -0.9}, {"pair": "Mn–Mn", "distance_Å": 6.65, "neighbours": 4, "J_meV": 3.2}, {"pair": "Cr–Cr", "distance_Å": 4.97, "neighbours": 2, "J_meV": -3.2}, {"pair": "Cr–Cr", "distance_Å": 5.05, "neighbours": 4, "J_meV": -0.7}]}, "structure": {"cell": {"a": 4.97, "b": 8.792, "c": 8.843, "beta": 92.13}, "sites": [["Mn", "4a", 0, 0, 0], ["Cr", "4e", 0, 0.3464, 0.25], ["Te", "4e", 0, 0.679, 0.25], ["O", "8f", 0.1616, 0.4867, 0.8696], ["O", "8f", 0.1741, 0.1627, 0.8718], ["O", "8f", 0.1867, 0.1862, 0.3654]], "relaxed_in": "r²SCAN+U (U = 1.7 eV on Mn and 1 eV on Cr)", "starting_structure": "a calculated one from the Alexandria database"}, "ground_state": {"method": "r²SCAN+U", "program": "dft", "energy_above_hull_meV_per_atom": 78, "magnetic_order": "ferromagnetic", "kind_of_order_is_decided_in_this_method": false}, "notes_on_the_results": {"notes": ["They are fitted to E = −Σ J e·e over pairs of unit vectors, so a positive J favours parallel spins. There are 16 couplings, out to 6.7 Å, which take in those of longer bonds. Of the couplings, 8 are too small to tell from none, and taken as none. The fit has no separate term for one bond within that reach, at 6.30 Å, so its coupling is either missing or taken in by others. The fit misses the energies by 0.54 meV per spin, where those energies span 50 meV per spin. So large a misfit could hide weak couplings that matter, so the results are rough.", "All of one atom's couplings add up to: Mn +50.2, Cr +29.9 meV.", "Cooled in UppASD, the model ends in a spiral or canted state, 0.06 meV per spin below this order. That gain is 0.3% of the cooled state's energy. In that state the Mn–Cr pairs at 3.76 Å that are parallel in this order have a mean cosine of +0.51, and the Mn–Mn pairs at 6.65 Å that are parallel in this order have a mean cosine of +0.63. The gain is under twice what the fit misses its own energies by, so it doesn't show which state is really lower.", "In a classical Monte Carlo (UppASD) the cooled state orders at 81 K, against 160 K in mean field. Since that state isn't the collinear order that was calculated, only the mean-field figure, which is nearly the same for both, is given as a value.", "With the same couplings, quantum spins that all had one S would have mean-field and Curie–Weiss temperatures (S + 1)/S times as large as these classical ones. But the model's moments differ in size, and if the real spins do too, no such factor holds.", "The remaining notes are on the crystal's structure and ground state.", "The crystal's relaxation began in space group P-31c with 18 atoms in the primitive cell, and didn't keep that symmetry.", "The magnetic order is undecided, since the lowest states are too close to rank with confidence.", "The gap depends on the order: in r²SCAN+U and on the same k-points, another state, with opposed spins and no net moment, has a gap that is 0.14 eV wider."]}, "run_times": {"this_property": ["r²SCAN+U single point, 24 runs (spin-polarised): from 21 s (36 atoms, 54 k-points) to 1.9 min (72 atoms, 36 k-points) on 16 vCPUs (AMD EPYC), summing to 22 min.", "UppASD, classical Heisenberg Monte Carlo temperature scan with the model's ground state (8 spins and 56 couplings per cell, supercells of some thousands of spins): 45 s on 16 vCPUs (AMD EPYC).", "Together these used 6.0 vCPU-hours."]}}